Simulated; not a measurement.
{"material": "amorphous Ta₈₀Hf₁₃Si₇ oxide", "nominal_atomic_percent": {"Hf": 3.82, "O": 70.59, "Si": 2.06, "Ta": 23.53}, "how_its_cells_were_made": "The learned potential PET-MAD-S 1.6 cooled 6 melts of about 102 atoms (starting temperature 4100 to 4400 K) at 89 to 96 K/ps, with its pressure corrected to DFT's, to 45% of their starting temperature, and then to 300 K in a few ps. VASP, in r²SCAN+rVV10 without spin, then relaxed each glass's atoms and volume at 0 K. Springs kept the hot anions from pairing. So fast a quench leaves more disorder than a real glass has, and the composition may really crystallise or unmix.", "cell": "Number 6 of 6. One cell's values scatter about the glass's.", "atoms_in_the_cell": {"Hf": 4, "O": 72, "Si": 2, "Ta": 24}, "structure": {"method": "A learned potential's quench, last relaxed in r²SCAN+rVV10 by our DFT code.", "cubic_cell_side_angstrom": 11.344, "positions_angstrom": {"Hf": [[9.23, 3.65, 11.21], [3.05, 8.65, 10.89], [10.92, 0.31, 3.48], [9.49, 2.27, 5.87]], "O": [[4.45, 9.99, 4.07], [11.27, 10.58, 5.11], [2.12, 5.57, 7.93], [6.12, 6.6, 0.85], [5.07, 9.02, 11.21], [0.48, 0.85, 9.73], [9.03, 3.77, 2.01], [3.81, 0.46, 1.97], [8.49, 0.47, 9.44], [6.93, 5.6, 5.35], [3.89, 4.88, 0.99], [8.71, 1.72, 0.42], [3.63, 3.07, 3.21], [0.76, 10.26, 2.25], [8.13, 8.08, 10.91], [0.22, 1.72, 2.01], [8.38, 6.75, 3.74], [8.96, 0.51, 4.46], [5.66, 10.64, 7.68], [4.28, 5.24, 4.98], [1.26, 3.12, 8.18], [9.51, 10.51, 2.38], [8.01, 9.22, 4.7], [4.92, 0.39, 10.72], [5.12, 4.44, 10.01], [2.24, 4.45, 10.36], [0.75, 8.58, 7.05], [3.37, 9.65, 6.52], [4.88, 6.07, 7.6], [8.58, 3.18, 9.36], [5.57, 2.57, 0.98], [2.0, 9.21, 4.39], [2.3, 2.25, 0.5], [7.14, 10.94, 0.31], [10.16, 4.85, 3.94], [2.15, 3.29, 5.76], [1.33, 5.54, 5.19], [1.36, 3.45, 3.31], [2.99, 1.56, 9.11], [5.7, 2.82, 5.78], [6.62, 0.5, 2.71], [6.88, 4.43, 7.75], [8.84, 7.64, 6.8], [10.36, 7.96, 0.88], [11.1, 3.2, 10.6], [1.94, 0.55, 3.67], [6.34, 11.24, 5.31], [10.24, 9.82, 8.25], [9.39, 5.67, 11.21], [10.54, 3.76, 6.57], [3.66, 7.01, 9.88], [8.14, 3.35, 4.77], [4.17, 1.01, 6.95], [1.79, 7.08, 0.27], [2.42, 5.81, 2.7], [10.42, 1.08, 7.25], [6.55, 4.62, 2.57], [7.92, 1.68, 6.98], [10.32, 7.54, 9.63], [5.93, 1.77, 8.69], [4.03, 3.71, 7.56], [10.71, 2.21, 4.25], [6.95, 9.14, 2.31], [11.02, 6.17, 7.4], [3.31, 10.03, 9.36], [9.88, 10.75, 11.11], [5.9, 8.11, 5.83], [1.69, 0.46, 6.75], [1.12, 9.53, 10.94], [7.21, 4.16, 11.09], [0.33, 4.66, 1.35], [3.12, 9.08, 1.57]], "Si": [[9.53, 7.22, 11.01], [8.47, 0.31, 11.08]], "Ta": [[3.7, 5.41, 8.94], [2.87, 10.17, 3.02], [6.6, 8.4, 0.66], [2.7, 4.68, 4.13], [10.83, 3.57, 2.77], [6.73, 3.42, 9.25], [7.92, 10.65, 3.45], [1.44, 10.0, 6.04], [10.28, 0.22, 8.83], [11.1, 9.68, 0.78], [1.39, 2.56, 10.14], [7.67, 7.46, 5.33], [4.34, 0.15, 8.98], [2.01, 5.39, 0.79], [5.09, 9.79, 5.89], [2.32, 1.97, 2.4], [6.2, 1.24, 6.67], [5.41, 4.65, 6.4], [10.45, 7.89, 7.8], [5.56, 0.79, 1.15], [8.15, 4.78, 3.65], [0.79, 4.73, 6.81], [2.61, 2.11, 7.14], [5.72, 4.68, 0.87]]}}, "density": {"method": "The volume that VASP's r²SCAN+rVV10 gave after the learned potential's quench.", "known_error": "It was 4% from the measured density (root mean square) in 45 oxide glasses and dense films.", "g_per_cm3": 7.13}, "thermal_conductivity": {"method": "Calculated by the harmonic theory of Allen and Feldman, in r²SCAN+rVV10 without spin, by our plane-wave PAW DFT code. That relaxed the cell's atoms again at its volume, to 0.003 eV/Å, and found its force constants by perturbation theory, at 500 eV and Γ. They were interpolated to 4×4×4 wavevectors, with the long-ranged forces of the Born charges. A mode's diffusivity sums its couplings to the others by the heat flux, and we gave that sum's delta function a Gaussian's standard deviation of 1.1 meV, which is four spacings of the lower half of the modes. The modes have Bose–Einstein statistics, and the structure is frozen at every temperature. Anharmonicity, the long free paths of sound waves, any electrons' heat and a film's interfaces are left out.", "known_error": "It usually reads low, and it failed its check on films. For about 55 bulk oxide glasses at room temperature, it gave a median 0.8 of the measured value, and 0.65 to 1.1 for eight in ten. About a quarter of those were measured as diffusivities, which we multiplied by our own heat capacities. For 19 oxide and nitride films the median was 0.8 too, but that range was 0.5 to 1.6, and it predicted the changes between one laboratory's films no better than assuming none. In–Zn and In–Ga–Zn oxides read 0.45 to 0.75, and no oxide of Hf or Zr could be checked. Other temperatures are nearly unchecked, and the cold values can be much lower still, as Si₃N₄'s was at 100 K.", "cautions": ["Some of these results are doubtful; see the notes after them."], "at_300_k_w_per_m_k": 0.653, "along_x_y_and_z_at_300_k_w_per_m_k": [0.65, 0.713, 0.596], "by_temperature_w_per_m_k": {"100 K": 0.371, "150 K": 0.481, "200 K": 0.557, "250 K": 0.612, "300 K": 0.653, "400 K": 0.707, "500 K": 0.74, "600 K": 0.761}, "notes_on_the_results": {"cautions": ["In this cell, some interpolated modes away from Γ are imaginary, and are left out."]}}, "dielectric_response": {"method": "Perturbation theory in r²SCAN+rVV10 by our DFT code, on a shifted 2×2×2 mesh, with the ions' part from the harmonic modes at Γ. One soft mode can dominate that part in a cell.", "known_error": "These weren't themselves checked against measurements. In 356 oxide cells both constants were a median 2% above those of a method in VASP, whose static constant erred by about 25% against measured oxides. That one was 1.6 to 1.8 times too high for five of nine films with much La or Zr, and only 0.4 to 0.6 of the four highest measured constants, those of Nb₂O₅, SrTa₂O₆, LaLuO₃ and a bismuth borate.", "electronic_dielectric_constant": 3.99, "static_dielectric_constant": 17.9, "mean_born_charges_e": {"Hf": 5.64, "O": -2.4, "Si": 3.86, "Ta": 5.92}}, "run_times": ["r²SCAN+rVV10 relaxation, perturbation theory with a field and Allen–Feldman sums in our DFT code (102 atoms): 762 s on 16 vCPUs (AMD EPYC)."]}